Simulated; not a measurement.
{"series": "surface segregation, as the crystal changes (dopant: P; face: (110); cover: Cl)", "what_changes": "the crystal", "about": "These values are gathered from the members' own records, and the series may have further members that aren't given here. A pair of members is compared in the methods that have both. The methods disagree on it if two put it in opposite orders, each by more than any stated margin, and it's otherwise too close to tell if one is within that margin. Signs are counted likewise. A percentage is null where the mean size is within the margin. Agreement between methods doesn't show that they're right.", "quantities": [{"quantity": "the segregation energy from a deep layer to the lowest site in the outermost layer of the atoms that it replaces, with any cover left in place, in eV", "methods_and_checks": ["Plane-wave PAW DFT on slabs in the DFT code, with no zero-point terms. The structures were relaxed with r²SCAN+rVV10, and any other method is a single point on those. This sort of step missed our check against measurements. Against 6 measured segregation enthalpies on Si(001) and Ge(001), r²SCAN+rVV10 was off by 0.29 eV on average (53% of their mean size), and too low in 4. On the same structures the error was 0.30 eV (53%) in HSE06-D3(BJ), 0.26 eV (47%) in rev-vdW-DF2, 0.28 eV (51%) in RPBE. Of 9 differences over 0.3 eV between those cases, r²SCAN+rVV10 had the right sign in 8, and was off by 0.39 eV (72%) on average. The references are all one laboratory's, from growth that may not have reached equilibrium, and no compound was checked. RPBE has no dispersion term, so can put a state that dispersion binds, as it does a large adsorbed molecule, far too high. The methods' agreement is therefore also counted without it. "], "members": [{"member": "Ge", "note": "The program warned of one of its states in HSE06-D3(BJ).", "r²SCAN+rVV10": -0.37, "HSE06-D3(BJ)": -0.3, "rev-vdW-DF2": -0.37, "RPBE": -0.35}, {"member": "Si", "note": "The program warned of one of its states in HSE06-D3(BJ).", "r²SCAN+rVV10": 0.31, "HSE06-D3(BJ)": 0.42, "rev-vdW-DF2": 0.27, "RPBE": 0.21}], "agreement": {"margin": 0.03, "all methods but RPBE": {"on_each_member's_sign": {"agree": 2, "disagree": 0}, "on_each_pair's_order": {"agree": 1, "disagree": 0}}, "all methods": {"on_each_member's_sign": {"agree": 2, "disagree": 0}, "on_each_pair's_order": {"agree": 1, "disagree": 0}}, "HSE06-D3(BJ) against r²SCAN+rVV10": {"on_each_member's_sign": {"agree": 2, "disagree": 0}, "on_each_pair's_order": {"agree": 1, "disagree": 0}, "mean_difference": 0.09, "mean_absolute_difference_as_percent_of_the_mean_size": 26.5, "mean_absolute_difference_in_changes_between_members_as_percent_of_their_mean_size": 5.9}, "rev-vdW-DF2 against r²SCAN+rVV10": {"on_each_member's_sign": {"agree": 2, "disagree": 0}, "on_each_pair's_order": {"agree": 1, "disagree": 0}, "mean_difference": -0.02, "mean_absolute_difference_as_percent_of_the_mean_size": 5.9, "mean_absolute_difference_in_changes_between_members_as_percent_of_their_mean_size": 5.9}, "RPBE against r²SCAN+rVV10": {"on_each_member's_sign": {"agree": 2, "disagree": 0}, "on_each_pair's_order": {"agree": 1, "disagree": 0}, "mean_difference": -0.04, "mean_absolute_difference_as_percent_of_the_mean_size": 17.6, "mean_absolute_difference_in_changes_between_members_as_percent_of_their_mean_size": 17.6}}}, {"quantity": "the segregation energy from a deep layer to the lowest site in the second outermost layer of the atoms that it replaces, with any cover left in place, in eV", "methods_and_checks": ["Plane-wave PAW DFT on slabs in the DFT code, with no zero-point terms. The structures were relaxed with r²SCAN+rVV10, and any other method is a single point on those. This sort of step missed our check against measurements. Against 6 measured segregation enthalpies on Si(001) and Ge(001), r²SCAN+rVV10 was off by 0.29 eV on average (53% of their mean size), and too low in 4. On the same structures the error was 0.30 eV (53%) in HSE06-D3(BJ), 0.26 eV (47%) in rev-vdW-DF2, 0.28 eV (51%) in RPBE. Of 9 differences over 0.3 eV between those cases, r²SCAN+rVV10 had the right sign in 8, and was off by 0.39 eV (72%) on average. The references are all one laboratory's, from growth that may not have reached equilibrium, and no compound was checked. RPBE has no dispersion term, so can put a state that dispersion binds, as it does a large adsorbed molecule, far too high. The methods' agreement is therefore also counted without it. "], "members": [{"member": "Ge", "note": "The program warned of one of its states in HSE06-D3(BJ).", "r²SCAN+rVV10": -0.3, "HSE06-D3(BJ)": -0.14, "rev-vdW-DF2": -0.48, "RPBE": -0.41}, {"member": "Si", "note": "The program warned of one of its states in HSE06-D3(BJ).", "r²SCAN+rVV10": -0.1, "HSE06-D3(BJ)": -0.05, "rev-vdW-DF2": -0.1, "RPBE": -0.04}], "agreement": {"margin": 0.03, "all methods but RPBE": {"on_each_member's_sign": {"agree": 2, "disagree": 0}, "on_each_pair's_order": {"agree": 1, "disagree": 0}}, "all methods": {"on_each_member's_sign": {"agree": 2, "disagree": 0}, "on_each_pair's_order": {"agree": 1, "disagree": 0}}, "HSE06-D3(BJ) against r²SCAN+rVV10": {"on_each_member's_sign": {"agree": 2, "disagree": 0}, "on_each_pair's_order": {"agree": 1, "disagree": 0}, "mean_difference": 0.105, "mean_absolute_difference_as_percent_of_the_mean_size": 52.5, "mean_absolute_difference_in_changes_between_members_as_percent_of_their_mean_size": 55.0}, "rev-vdW-DF2 against r²SCAN+rVV10": {"on_each_member's_sign": {"agree": 2, "disagree": 0}, "on_each_pair's_order": {"agree": 1, "disagree": 0}, "mean_difference": -0.09, "mean_absolute_difference_as_percent_of_the_mean_size": 45.0, "mean_absolute_difference_in_changes_between_members_as_percent_of_their_mean_size": 90.0}, "RPBE against r²SCAN+rVV10": {"on_each_member's_sign": {"agree": 2, "disagree": 0}, "on_each_pair's_order": {"agree": 1, "disagree": 0}, "mean_difference": -0.025, "mean_absolute_difference_as_percent_of_the_mean_size": 42.5, "mean_absolute_difference_in_changes_between_members_as_percent_of_their_mean_size": 85.0}}}, {"quantity": "the segregation energy from a deep layer to a bare top site, whose covering atom goes to the gas as half a molecule, in eV", "methods_and_checks": ["Plane-wave PAW DFT on slabs in the DFT code, with no zero-point terms. The structures were relaxed with r²SCAN+rVV10, and any other method is a single point on those. This sort of step missed our check against measurements. Against 6 measured segregation enthalpies on Si(001) and Ge(001), r²SCAN+rVV10 was off by 0.29 eV on average (53% of their mean size), and too low in 4. On the same structures the error was 0.30 eV (53%) in HSE06-D3(BJ), 0.26 eV (47%) in rev-vdW-DF2, 0.28 eV (51%) in RPBE. Of 9 differences over 0.3 eV between those cases, r²SCAN+rVV10 had the right sign in 8, and was off by 0.39 eV (72%) on average. The references are all one laboratory's, from growth that may not have reached equilibrium, and no compound was checked. RPBE has no dispersion term, so can put a state that dispersion binds, as it does a large adsorbed molecule, far too high. The methods' agreement is therefore also counted without it. "], "members": [{"member": "Ge", "note": "The program warned of one of its states in HSE06-D3(BJ).", "r²SCAN+rVV10": -0.18, "HSE06-D3(BJ)": -0.29, "rev-vdW-DF2": -0.15, "RPBE": -0.64}, {"member": "Si", "note": "The program warned of one of its states in HSE06-D3(BJ).", "r²SCAN+rVV10": 0.25, "HSE06-D3(BJ)": 0.21, "rev-vdW-DF2": 0.14, "RPBE": -0.46}], "agreement": {"margin": 0.03, "all methods but RPBE": {"on_each_member's_sign": {"agree": 2, "disagree": 0}, "on_each_pair's_order": {"agree": 1, "disagree": 0}}, "all methods": {"on_each_member's_sign": {"agree": 1, "disagree": 1}, "on_each_pair's_order": {"agree": 1, "disagree": 0}}, "HSE06-D3(BJ) against r²SCAN+rVV10": {"on_each_member's_sign": {"agree": 2, "disagree": 0}, "on_each_pair's_order": {"agree": 1, "disagree": 0}, "mean_difference": -0.075, "mean_absolute_difference_as_percent_of_the_mean_size": 34.9, "mean_absolute_difference_in_changes_between_members_as_percent_of_their_mean_size": 16.3}, "rev-vdW-DF2 against r²SCAN+rVV10": {"on_each_member's_sign": {"agree": 2, "disagree": 0}, "on_each_pair's_order": {"agree": 1, "disagree": 0}, "mean_difference": -0.04, "mean_absolute_difference_as_percent_of_the_mean_size": 32.6, "mean_absolute_difference_in_changes_between_members_as_percent_of_their_mean_size": 32.6}, "RPBE against r²SCAN+rVV10": {"on_each_member's_sign": {"agree": 1, "disagree": 1}, "on_each_pair's_order": {"agree": 1, "disagree": 0}, "mean_difference": -0.585, "mean_absolute_difference_as_percent_of_the_mean_size": 272.1, "mean_absolute_difference_in_changes_between_members_as_percent_of_their_mean_size": 58.1}}}]}